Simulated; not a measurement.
{"formula": "CuInCr4Se8", "space_group": "F-43m", "property": "electronic permittivity and Born charges", "method": {"name": "HSE06 perturbation theory, with the ions held, on the structure from r²SCAN, in its magnetic order", "program": "dft", "known_error": "In our tests of HSE06 on 15 magnetic insulators, beside four in which it gave no value or didn't finish, the electronic permittivity was typically 6% from the measured one, and no crystal's mean error was much over 10%, except in two compounds of Eu, whose values were 20 and 51% too high."}, "notes": ["The indices and the reflectance, at normal incidence, hold well below the gap and above the vibrations, and the polarisability is by Clausius and Mossotti's relation.", "Tensors have x along a and y in the plane of a and b, and a Born tensor is that of the atom at its site's listed position, with a row for each direction of the field. An element's sites are numbered in the structure's order.", "The structure's stability wasn't tested in HSE06.", "The remaining notes are on the crystal's structure and ground state.", "r²SCAN can choose the wrong magnetic order, or give one to a crystal that really has none."], "caution": "Some of these results are doubtful; see the notes after them.", "values": {"electronic_permittivity": 9.74, "refractive_index": 3.12, "principal_refractive_indices": [3.121, 3.121, 3.121], "birefringence": 0.0, "reflectance_below_the_gap": 0.265, "electronic_polarisability_Å3_per_formula_unit": 53.5, "electronic_permittivity_tensor": [[9.74, 0, 0], [0, 9.74, 0], [0, 0, 9.74]], "born_charges_e": [{"site": "Cu", "mean": 0.74}, {"site": "In", "mean": 3.1}, {"site": "Cr", "mean": 1.96, "tensor": [[1.96, 0.64, 0.64], [0.64, 1.96, 0.64], [0.64, 0.64, 1.96]]}, {"site": "Se1", "mean": -1.75, "tensor": [[-1.75, -0.17, -0.17], [-0.17, -1.75, -0.17], [-0.17, -0.17, -1.75]]}, {"site": "Se2", "mean": -1.16, "tensor": [[-1.16, 0.1, 0.1], [0.1, -1.16, 0.1], [0.1, 0.1, -1.16]]}]}, "structure": {"cell": {"a": 10.637}, "sites": [["Cu", "4a", 0, 0, 0], ["In", "4c", 0.25, 0.25, 0.25], ["Cr", "16e", 0.6295, 0.6295, 0.6295], ["Se", "16e", 0.3892, 0.3892, 0.3892], ["Se", "16e", 0.8667, 0.8667, 0.8667]], "relaxed_in": "r²SCAN", "starting_structure": "a calculated one from the Materials Project"}, "ground_state": {"method": "r²SCAN", "program": "dft", "energy_above_hull_meV_per_atom": 0, "magnetic_order": "ferromagnetic"}, "notes_on_the_results": {"notes": ["Where the gap without exact exchange is narrow or closed, as it is here, HSE06's electronic permittivity can be far off.", "The remaining notes are on the crystal's structure and ground state.", "The gap depends on the magnetic order: on the k-points of the final runs in r²SCAN, an order with opposed spins at +7.5 meV per Cr has a gap about 0.6 eV wider than the given order's.", "Calculated moments can open a gap as narrow as this crystal's in one that is really a metal, as r²SCAN's do in TaSe₂, though a real gap may also be wider."]}, "run_times": {"this_property": ["HSE06 single point (14 atoms, 3×3×3 k-mesh, spin-polarised): 43 s on 16 vCPUs (Intel Xeon).", "HSE06 DFPT permittivity and Born charges with their ground state (14 atoms, 3×3×3 k-mesh, 6×6×6 k-mesh for the field's response in a reduced basis, 2×2×2 k-mesh for the exact exchange in that response, spin-polarised): 19 min on 32 vCPUs (AMD EPYC).", "Together these used 11 vCPU-hours."]}}